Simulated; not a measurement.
{"formula": "Na2SiO2(OH)2·4H2O", "space_group": "P-1", "property": "spin–orbit splittings at the band edges", "method": {"name": "r²SCAN with spin–orbit coupling", "program": "dft", "known_error": "In our tests on 11 semiconductors with no atom heavier than tellurium, r²SCAN's split-off energies were typically 5% under the measured ones (in Carrier and Wei, arXiv:cond-mat/0403409), while its gaps are usually too narrow, and its spin splittings have had only one test against measurement (Sakano et al., arXiv:1205.3005)."}, "notes": ["The bands, and so the gap, were made self-consistent with spin–orbit coupling, with no atom moved.", "The crystal has an inversion, which with time reversal keeps every level twofold, so no band's spins are split.", "Coordinates of k are in the reciprocal axes of the conventional cell.", "The remaining notes are on the crystal's structure and ground state.", "The gap in r²SCAN+rVV10 is typically 20 to 30% too narrow, by our tests."], "values": {"r²SCAN_gap_without_the_coupling_eV": 5.24, "r²SCAN_gap_with_the_coupling_eV": 5.24, "valence_top_at": "zone-boundary point k = (0.5, −0.5, 0)", "conduction_bottom_at": "Γ", "valence_spin_splitting_meV": 0, "valence_spin_splitting_coefficient_α_eV_Å": 0, "conduction_spin_splitting_meV": 0, "conduction_spin_splitting_coefficient_α_eV_Å": 0}, "structure": {"cell": {"a": 6.593, "b": 7.843, "c": 8.425, "alpha": 108.71, "beta": 98.05, "gamma": 105.1}, "sites": [["Na", "2i", 0.129, 0.3133, 0.1612], ["Na", "2i", 0.3168, 0.5429, 0.6502], ["H", "2i", 0.0062, 0.8437, 0.2143], ["H", "2i", 0.0703, 0.7697, 0.5797], ["H", "2i", 0.1395, 0.1671, 0.4131], ["H", "2i", 0.1533, 0.469, 0.8915], ["H", "2i", 0.2488, 0.1908, 0.8454], ["H", "2i", 0.2821, 0.9181, 0.4399], ["H", "2i", 0.2912, 0.6869, 0.9879], ["H", "2i", 0.3846, 0.6795, 0.4051], ["H", "2i", 0.422, 0.139, 0.0422], ["H", "2i", 0.4586, 0.68, 0.2385], ["Si", "2i", 0.4699, 0.0359, 0.2667], ["O", "2i", 0.0868, 0.2745, 0.4215], ["O", "2i", 0.1286, 0.2398, 0.8729], ["O", "2i", 0.1722, 0.5959, 0.8868], ["O", "2i", 0.2598, 0.9761, 0.3511], ["O", "2i", 0.3254, 0.8167, 0.5766], ["O", "2i", 0.3847, 0.1541, 0.1551], ["O", "2i", 0.4198, 0.5964, 0.3032], ["O", "2i", 0.4876, 0.1483, 0.857]], "relaxed_in": "r²SCAN+rVV10", "starting_structure": "a calculated one from the Materials Project"}, "ground_state": {"method": "r²SCAN+rVV10", "program": "dft", "energy_above_hull_meV_per_atom": 3, "magnetic_order": "none"}, "notes_on_the_results": {"notes": ["Without the coupling, neither edge is a threefold level that lies clear of the other bands, so no split-off energy is given."]}, "run_times": {"this_property": ["r²SCAN single point, 2 runs (42 atoms): 7 s (36 k-points) and 17 s (120 k-points) on 16 vCPUs (AMD EPYC).", "r²SCAN single point with band energies, 2 runs (42 atoms, 36 k-points): 11 s (bands at 30 k-points) and 21 s (bands at 145 k-points) on 16 vCPUs (AMD EPYC).", "r²SCAN+SOC single point with band energies (42 atoms, 36 k-points, with a search for the band edges over many further k-points): 26 s on 16 vCPUs (AMD EPYC).", "Together these used 22 vCPU-minutes."]}}